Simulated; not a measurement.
{"formula": "C2H8N10O2", "space_group": "P2_1/c", "property": "spin–orbit splittings at the band edges", "method": {"name": "r²SCAN with spin–orbit coupling", "program": "dft", "known_error": "In our tests on 11 semiconductors with no atom heavier than tellurium, r²SCAN's split-off energies were typically 5% under the measured ones (in Carrier and Wei, arXiv:cond-mat/0403409), while its gaps are usually too narrow, and its spin splittings have had only one test against measurement (Sakano et al., arXiv:1205.3005)."}, "notes": ["The bands, and so the gap, were made self-consistent with spin–orbit coupling, with no atom moved.", "The crystal has an inversion, which with time reversal keeps every level twofold, so no band's spins are split.", "Coordinates of k are in the reciprocal axes of the conventional cell.", "The remaining notes are on the crystal's structure and ground state.", "In a crystal of molecules, the gap in r²SCAN+rVV10 was typically 35 to 45% narrower than by G₀W₀ in our tests."], "structure": {"cell": {"a": 3.503, "b": 14.344, "c": 7.383, "beta": 101.38}, "sites": [["C", "4e", 0.0242, 0.0283, 0.4236], ["H", "4e", 0.2521, 0.1811, 0.7472], ["H", "4e", 0.3773, 0.7181, 0.5838], ["H", "4e", 0.3588, 0.6123, 0.6906], ["H", "4e", 0.3414, 0.1279, 0.9564], ["O", "4e", 0.1415, 0.6775, 0.968], ["N", "4e", -0.037, 0.1216, 0.4134], ["N", "4e", 0.034, 0.1515, 0.2519], ["N", "4e", 0.1301, 0.0012, 0.2673], ["N", "4e", 0.1326, 0.0782, 0.1662], ["N", "4e", 0.4655, 0.1606, 0.8576]], "relaxed_in": "r²SCAN+rVV10", "starting_structure": "a calculated one from the Materials Cloud three-dimensional crystals database, as copied in the data set Massive Atomic Diversity"}, "values": {"r²SCAN_gap_without_the_coupling_eV": 3.37, "r²SCAN_gap_with_the_coupling_eV": 3.37, "valence_top_at": "near k = (0.49, 0, −0.5)", "conduction_bottom_at": "Γ", "valence_spin_splitting_meV": 0, "valence_spin_splitting_coefficient_α_eV_Å": 0, "conduction_spin_splitting_meV": 0, "conduction_spin_splitting_coefficient_α_eV_Å": 0}, "ground_state": {"method": "r²SCAN+rVV10", "program": "dft", "energy_above_hull_meV_per_atom": 330, "magnetic_order": "none"}, "notes_on_the_results": {"notes": ["Without the coupling, neither edge is a threefold level that lies clear of the other bands, so no split-off energy is given."]}, "run_times": {"this_property": ["r²SCAN single point (44 atoms, 24 k-points): 21 s on 4 vCPUs (Intel Xeon).", "r²SCAN single point (44 atoms, 120 k-points): 17 s on 16 vCPUs (Intel Xeon).", "r²SCAN single point with band energies, 2 runs (44 atoms, 24 k-points): 12 s (bands at 36 k-points) and 22 s (bands at 110 k-points) on 16 vCPUs (Intel Xeon).", "r²SCAN+SOC single point with band energies (44 atoms, 24 k-points, with a search for the band edges over many further k-points): 21 s on 16 vCPUs (Intel Xeon).", "Together these used 21 vCPU-minutes."]}}